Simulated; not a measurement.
{"series": "Ions by the loss of H from CHIₙ, in the gas", "what_changes": "the number of I ligands, n", "about": "These values are gathered from the members' own records, and the series may have further members that aren't given here. A pair of members is compared in the methods that have both. The methods disagree on it if two put it in opposite orders, each by more than any stated margin, and it's otherwise too close to tell if one is within that margin. Signs are counted likewise. A percentage is null where the mean size is within the margin. Agreement between methods doesn't show that they're right.", "quantities": [{"quantity": "the threshold at 0 K of dissociative attachment, with the electron on what is lost, in eV", "methods_and_checks": ["A threshold is the least energy that an electron has to bring for the parts at rest, with no barrier or resonance calculated, and a negative one means that the step gives out energy. Single points in PySCF, in a triple-zeta basis with diffuse functions (quadruple zeta for CCSD(T)), on ωB97X-D3(BJ) structures, with a shared spin–orbit shift and, unless the value is vertical, zero-point energy. A member may never have been made. Each ion has the lowest form that any start reached. Other isomers weren't searched for, and may lie lower. Thresholds of attachment aren't checked against measurements."], "members": [{"member": "e⁻ + CH → C + H⁻", "ωB97M-V": 2.7, "PBE0-D3(BJ)": 2.83, "r²SCAN-D4": 2.66, "B2GP-PLYP-D3(BJ)": 2.85, "CCSD(T)": 2.7}, {"member": "e⁻ + CHI → CI + H⁻", "note": "The methods disagree on the spin of CHI: the triplet is lower in PBE0-D3(BJ) and r²SCAN-D4, by up to 0.25 eV. The relaxed CHI is taken as the singlet in every method. In the reference determinant of CCSD(T), CHI is a mixture of spins (⟨S²⟩ is 0.48, against 0.00 for a pure singlet), which makes CCSD(T) less sure.", "ωB97M-V": 2.75, "PBE0-D3(BJ)": 2.76, "r²SCAN-D4": 2.61, "B2GP-PLYP-D3(BJ)": 2.87, "CCSD(T)": 2.69}, {"member": "e⁻ + CHI2 → CI2 + H⁻", "ωB97M-V": 3.17, "PBE0-D3(BJ)": 3.36, "r²SCAN-D4": 3.21, "B2GP-PLYP-D3(BJ)": 3.34, "CCSD(T)": 3.08}, {"member": "e⁻ + CHI3 → CI3 + H⁻", "ωB97M-V": 3.14, "PBE0-D3(BJ)": 3.11, "r²SCAN-D4": 2.95, "B2GP-PLYP-D3(BJ)": 3.29, "CCSD(T)": 3.13}], "agreement": {"margin": 0.05, "all methods": {"on_each_member's_sign": {"agree": 4, "disagree": 0}, "on_each_pair's_order": {"agree": 4, "disagree": 0, "too_close_to_tell": 2}}, "PBE0-D3(BJ) against ωB97M-V": {"on_each_member's_sign": {"agree": 4, "disagree": 0}, "on_each_pair's_order": {"agree": 4, "disagree": 0, "too_close_to_tell": 2}, "mean_difference": 0.075, "mean_absolute_difference_as_percent_of_the_mean_size": 3.1, "mean_absolute_difference_in_changes_between_members_as_percent_of_their_mean_size": 43.3}, "r²SCAN-D4 against ωB97M-V": {"on_each_member's_sign": {"agree": 4, "disagree": 0}, "on_each_pair's_order": {"agree": 4, "disagree": 0, "too_close_to_tell": 2}, "mean_difference": -0.0825, "mean_absolute_difference_as_percent_of_the_mean_size": 3.5, "mean_absolute_difference_in_changes_between_members_as_percent_of_their_mean_size": 43.9}, "B2GP-PLYP-D3(BJ) against ωB97M-V": {"on_each_member's_sign": {"agree": 4, "disagree": 0}, "on_each_pair's_order": {"agree": 4, "disagree": 0, "too_close_to_tell": 2}, "mean_difference": 0.147, "mean_absolute_difference_as_percent_of_the_mean_size": 5.0, "mean_absolute_difference_in_changes_between_members_as_percent_of_their_mean_size": 8.3}, "CCSD(T) against ωB97M-V": {"on_each_member's_sign": {"agree": 4, "disagree": 0}, "on_each_pair's_order": {"agree": 4, "disagree": 0, "too_close_to_tell": 2}, "mean_difference": -0.04, "mean_absolute_difference_as_percent_of_the_mean_size": 1.4, "mean_absolute_difference_in_changes_between_members_as_percent_of_their_mean_size": 17.8}}}, {"quantity": "the threshold at 0 K of dissociative ionisation, in eV", "methods_and_checks": ["A threshold is the least energy that an electron has to bring for the parts at rest, with no barrier or resonance calculated, and a negative one means that the step gives out energy. Single points in PySCF, in a triple-zeta basis with diffuse functions (quadruple zeta for CCSD(T)), on ωB97X-D3(BJ) structures, with a shared spin–orbit shift and, unless the value is vertical, zero-point energy. A member may never have been made. Each ion has the lowest form that any start reached. Other isomers weren't searched for, and may lie lower. The check that follows covers only the members that are marked as within it. On 16 measured thresholds of dissociative ionisation (of halomethanes, three hydrides and three carbonyls), ωB97M-V is off by a mean of 0.25 eV (2.1%), which passes the limit of 3% that was set beforehand, as do its trends."], "members": [{"member": "e⁻ + CH → C⁺ + H + 2 e⁻", "ωB97M-V": 14.76, "PBE0-D3(BJ)": 14.92, "r²SCAN-D4": 15.0, "B2GP-PLYP-D3(BJ)": 14.68, "CCSD(T)": 14.62}, {"member": "e⁻ + CHI → CI⁺ + H + 2 e⁻", "note": "It's within the check. The methods disagree on the spin of CHI: the triplet is lower in PBE0-D3(BJ) and r²SCAN-D4, by up to 0.25 eV. The relaxed CHI is taken as the singlet in every method. In the reference determinant of CCSD(T), CHI is a mixture of spins (⟨S²⟩ is 0.48, against 0.00 for a pure singlet), which makes CCSD(T) less sure.", "ωB97M-V": 12.07, "PBE0-D3(BJ)": 12.07, "r²SCAN-D4": 12.01, "B2GP-PLYP-D3(BJ)": 11.84, "CCSD(T)": 11.79}, {"member": "e⁻ + CHI2 → CI2⁺ + H + 2 e⁻", "ωB97M-V": 12.11, "PBE0-D3(BJ)": 11.95, "r²SCAN-D4": 11.86, "B2GP-PLYP-D3(BJ)": 11.86, "CCSD(T)": 11.95}, {"member": "e⁻ + CHI3 → CI3⁺ + H + 2 e⁻", "note": "It's within the check.", "ωB97M-V": 11.43, "PBE0-D3(BJ)": 11.18, "r²SCAN-D4": 11.06, "B2GP-PLYP-D3(BJ)": 11.14, "CCSD(T)": 11.31}], "agreement": {"margin": 0.05, "all methods": {"on_each_member's_sign": {"agree": 4, "disagree": 0}, "on_each_pair's_order": {"agree": 5, "disagree": 1}}, "PBE0-D3(BJ) against ωB97M-V": {"on_each_member's_sign": {"agree": 4, "disagree": 0}, "on_each_pair's_order": {"agree": 5, "disagree": 0, "too_close_to_tell": 1}, "mean_difference": -0.0625, "mean_absolute_difference_as_percent_of_the_mean_size": 1.1, "mean_absolute_difference_in_changes_between_members_as_percent_of_their_mean_size": 13.9}, "r²SCAN-D4 against ωB97M-V": {"on_each_member's_sign": {"agree": 4, "disagree": 0}, "on_each_pair's_order": {"agree": 5, "disagree": 0, "too_close_to_tell": 1}, "mean_difference": -0.11, "mean_absolute_difference_as_percent_of_the_mean_size": 1.8, "mean_absolute_difference_in_changes_between_members_as_percent_of_their_mean_size": 20.1}, "B2GP-PLYP-D3(BJ) against ωB97M-V": {"on_each_member's_sign": {"agree": 4, "disagree": 0}, "on_each_pair's_order": {"agree": 5, "disagree": 0, "too_close_to_tell": 1}, "mean_difference": -0.212, "mean_absolute_difference_as_percent_of_the_mean_size": 1.7, "mean_absolute_difference_in_changes_between_members_as_percent_of_their_mean_size": 6.5}, "CCSD(T) against ωB97M-V": {"on_each_member's_sign": {"agree": 4, "disagree": 0}, "on_each_pair's_order": {"agree": 5, "disagree": 0, "too_close_to_tell": 1}, "mean_difference": -0.175, "mean_absolute_difference_as_percent_of_the_mean_size": 1.4, "mean_absolute_difference_in_changes_between_members_as_percent_of_their_mean_size": 5.0}}}, {"quantity": "the threshold at 0 K of dissociative attachment, with the electron on what remains, in eV", "methods_and_checks": ["A threshold is the least energy that an electron has to bring for the parts at rest, with no barrier or resonance calculated, and a negative one means that the step gives out energy. Single points in PySCF, in a triple-zeta basis with diffuse functions (quadruple zeta for CCSD(T)), on ωB97X-D3(BJ) structures, with a shared spin–orbit shift and, unless the value is vertical, zero-point energy. A member may never have been made. Each ion has the lowest form that any start reached. Other isomers weren't searched for, and may lie lower. Thresholds of attachment aren't checked against measurements."], "members": [{"member": "e⁻ + CH → C⁻ + H", "ωB97M-V": 2.13, "PBE0-D3(BJ)": 2.0, "r²SCAN-D4": 1.85, "B2GP-PLYP-D3(BJ)": 2.18, "CCSD(T)": 2.18}, {"member": "e⁻ + CHI → CI⁻ + H", "note": "The methods disagree on the spin of CHI: the triplet is lower in PBE0-D3(BJ) and r²SCAN-D4, by up to 0.25 eV. The relaxed CHI is taken as the singlet in every method. In the reference determinant of CCSD(T), CHI is a mixture of spins (⟨S²⟩ is 0.48, against 0.00 for a pure singlet), which makes CCSD(T) less sure.", "ωB97M-V": 1.76, "PBE0-D3(BJ)": 1.54, "r²SCAN-D4": 1.42, "B2GP-PLYP-D3(BJ)": 1.66, "CCSD(T)": 1.72}, {"member": "e⁻ + CHI2 → CI2⁻ + H", "ωB97M-V": 1.72, "PBE0-D3(BJ)": 1.63, "r²SCAN-D4": 1.54, "B2GP-PLYP-D3(BJ)": 1.65, "CCSD(T)": 1.61}, {"member": "e⁻ + CHI3 → CI3⁻ + H", "ωB97M-V": 1.52, "PBE0-D3(BJ)": 1.38, "r²SCAN-D4": 1.22, "B2GP-PLYP-D3(BJ)": 1.41, "CCSD(T)": 1.39}], "agreement": {"margin": 0.05, "all methods": {"on_each_member's_sign": {"agree": 4, "disagree": 0}, "on_each_pair's_order": {"agree": 5, "disagree": 1}}, "PBE0-D3(BJ) against ωB97M-V": {"on_each_member's_sign": {"agree": 4, "disagree": 0}, "on_each_pair's_order": {"agree": 5, "disagree": 0, "too_close_to_tell": 1}, "mean_difference": -0.145, "mean_absolute_difference_as_percent_of_the_mean_size": 8.1, "mean_absolute_difference_in_changes_between_members_as_percent_of_their_mean_size": 21.4}, "r²SCAN-D4 against ωB97M-V": {"on_each_member's_sign": {"agree": 4, "disagree": 0}, "on_each_pair's_order": {"agree": 5, "disagree": 0, "too_close_to_tell": 1}, "mean_difference": -0.275, "mean_absolute_difference_as_percent_of_the_mean_size": 15.4, "mean_absolute_difference_in_changes_between_members_as_percent_of_their_mean_size": 26.7}, "B2GP-PLYP-D3(BJ) against ωB97M-V": {"on_each_member's_sign": {"agree": 4, "disagree": 0}, "on_each_pair's_order": {"agree": 5, "disagree": 0, "too_close_to_tell": 1}, "mean_difference": -0.0575, "mean_absolute_difference_as_percent_of_the_mean_size": 4.6, "mean_absolute_difference_in_changes_between_members_as_percent_of_their_mean_size": 27.3}, "CCSD(T) against ωB97M-V": {"on_each_member's_sign": {"agree": 4, "disagree": 0}, "on_each_pair's_order": {"agree": 5, "disagree": 0, "too_close_to_tell": 1}, "mean_difference": -0.0575, "mean_absolute_difference_as_percent_of_the_mean_size": 4.6, "mean_absolute_difference_in_changes_between_members_as_percent_of_their_mean_size": 32.6}}}]}